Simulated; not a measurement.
{"material": "amorphous MgO on SiGe", "family": "amorphous insulators on silicon, germanium and other cubic channels", "design": {"channel": "SiGe", "host": "Mg", "guest": null, "share": 0.3, "nitrogen": 0}, "what": "one periodic stack of amorphous MgO and SiGe(001), with two interfaces", "formula": "Mg76Ge44O92Si44", "method": "A stack is periodic, with two abrupt interfaces on SiGe(001), and has no native oxide, interlayer, hydrogen or fixed charge. The insulator has just enough extra anions to take the electrons of the faces' cut bonds. The channel is an unstrained, ordered cell of eight atoms, and not a random alloy. The insulator was melted and quenched between the faces by the learned potential PET-MAD, with every mass set to 25 u, under restraints that keep the channel whole, its back bonds free of anions, the anions apart and the film unpolarised. Then r²SCAN relaxed it for up to about eight steps at one k-point, with the channel's inner planes held, and lined up the two sides by the potentials at their atoms. The insulator's edges are medians over 6 cells of the glass alone, which PET-MAD quenched and r²SCAN relaxed. They are from PBE0 with 1/ε∞ of exact exchange, in one snapshot of PET-MAD's zero-point and 300 K vibrations. The channel's edges are HSE06's at r²SCAN's lattice, with the valence edge raised as spin–orbit coupling raises r²SCAN's. The code is our DFT code, but for the channel's lattice and spin–orbit shift and the glass's ε∞, which are VASP's.", "check_against_measurements": {"summary": "This method failed its check, against internal photoemission from one group on 12 channels and photoemission from seven groups on silicon. Between channels, a change in the insulator's conduction edge over the channel's valence edge was 0.68 eV off (root mean square), where 0.5 was allowed and predicting no change gives 0.70. A change of insulator was 0.69 eV off for electrons, against 0.64, and 0.87 for holes, against 0.92. Without silica, both were about twice as far off as predicting no change. Against internal photoemission, the conduction edges of insulators other than silica lay 0.5 eV too low on silicon, on average, and 0.5 eV too high on germanium. Barriers for holes were 0.7 eV too high on average, and Al₂O₃'s and HfO₂'s on silicon 0.9 to 2.3 eV too high. Nine of the alloy channels weren't compared, SiGe among them. The channel's gap, which the barrier for electrons subtracts, is unchecked, as are the density, the permittivity and the bonds.", "properties": {}}, "caveats": ["The potential feels no long-range field, and it sets where the ions near the interface end up, and so the interface's dipole. Melting eight pairs again in r²SCAN moved their mean barriers by up to 0.7 eV, and the standard errors leave that out.", "A stack has a gap if r²SCAN gives it over 0.3 eV at its one k-point. The others are averaged in, and the mean is unsound if they are the majority.", "By our own rule, a cell is partly crystallised if its cations' strongest Bragg peak is over half a perfect crystal's. Glassy ones have 0.15 to 0.4 of it, and some lie between.", "The hybrid's gaps of these glasses can miss those of real films by about 2 eV either way. Silica's is 9.9 eV against a measured 8.9 (Afanas'ev and Stesmans, 2000)."], "this_stack": {"electron_barrier_ev": 1.925, "hole_barrier_ev": 2.855, "r2scan_gap_at_one_k_point_ev": 0.875}, "mean_of_all_stacks": {"electron_barrier_ev": 1.804, "hole_barrier_ev": 2.976, "percent_with_a_gap": 90.0}, "partly_crystallised": false, "strongest_bragg_peak_of_the_cations": 0.225, "mean_atom_of_the_channel_faces": {"bonds_to_insulator_anions": 2.062, "bonds_to_insulator_cations": 0.125, "bonds_along_the_face": 0.0, "share_with_under_four_bonds": 0.0}, "largest_force_left_ev_angstrom": 0.181, "quench_ps": 14.4, "structure_from_learned_potential": {"lattice_angstrom": [[11.106, 0.0, 0.0], [0.0, 11.106, 0.0], [0.0, 0.0, 31.865]], "sites_fractional": [["Si", 0.0342, 0.9918, 0.4399], ["Ge", 0.2263, 0.2193, 0.4368], ["Si", 0.0288, 0.5046, 0.4567], ["Ge", 0.2346, 0.7208, 0.4341], ["Si", 0.5321, 0.0253, 0.4417], ["Ge", 0.7442, 0.2356, 0.4364], ["Si", 0.5352, 0.5145, 0.4278], ["Ge", 0.7456, 0.7319, 0.4285], ["Si", 0.1097, 0.3757, 0.3992], ["Ge", 0.3856, 0.1201, 0.3952], ["Si", 0.1307, 0.8695, 0.3912], ["Ge", 0.3815, 0.6168, 0.3903], ["Si", 0.6329, 0.3691, 0.3877], ["Ge", 0.8878, 0.1087, 0.3969], ["Si", 0.6166, 0.8768, 0.3941], ["Ge", 0.9019, 0.6114, 0.3928], ["Si", 0.0006, 0.2478, 0.3517], ["Ge", 0.2533, 0.0014, 0.3494], ["Si", 0.0032, 0.7502, 0.3481], ["Ge", 0.2409, 0.4919, 0.3506], ["Si", 0.5007, 0.2472, 0.3486], ["Ge", 0.7466, 0.9987, 0.3504], ["Si", 0.5006, 0.7522, 0.3486], ["Ge", 0.7561, 0.5059, 0.3479], ["Si", 0.1223, 0.125, 0.305], ["Ge", 0.3778, 0.375, 0.305], ["Si", 0.1223, 0.625, 0.305], ["Ge", 0.3778, 0.875, 0.305], ["Si", 0.6223, 0.125, 0.305], ["Ge", 0.8778, 0.375, 0.305], ["Si", 0.6223, 0.625, 0.305], ["Ge", 0.8778, 0.875, 0.305], ["Si", 0.0027, 0.0, 0.2614], ["Ge", 0.2472, 0.25, 0.2614], ["Si", 0.0027, 0.5, 0.2614], ["Ge", 0.2472, 0.75, 0.2614], ["Si", 0.5027, 0.0, 0.2614], ["Ge", 0.7472, 0.25, 0.2614], ["Si", 0.5027, 0.5, 0.2614], ["Ge", 0.7472, 0.75, 0.2614], ["Si", 0.1223, 0.375, 0.2178], ["Ge", 0.3778, 0.125, 0.2178], ["Si", 0.1223, 0.875, 0.2178], ["Ge", 0.3778, 0.625, 0.2178], ["Si", 0.6223, 0.375, 0.2178], ["Ge", 0.8778, 0.125, 0.2178], ["Si", 0.6223, 0.875, 0.2178], ["Ge", 0.8778, 0.625, 0.2178], ["Si", 0.0027, 0.25, 0.1743], ["Ge", 0.2472, 0.0, 0.1743], ["Si", 0.0027, 0.75, 0.1743], ["Ge", 0.2472, 0.5, 0.1743], ["Si", 0.5027, 0.25, 0.1743], ["Ge", 0.7472, 0.0, 0.1743], ["Si", 0.5027, 0.75, 0.1743], ["Ge", 0.7472, 0.5, 0.1743], ["Si", 0.1223, 0.125, 0.1307], ["Ge", 0.3778, 0.375, 0.1307], ["Si", 0.1223, 0.625, 0.1307], ["Ge", 0.3778, 0.875, 0.1307], ["Si", 0.6223, 0.125, 0.1307], ["Ge", 0.8778, 0.375, 0.1307], ["Si", 0.6223, 0.625, 0.1307], ["Ge", 0.8778, 0.875, 0.1307], ["Si", 0.0059, 0.9957, 0.0877], ["Ge", 0.2486, 0.2532, 0.0868], ["Si", 0.9976, 0.5079, 0.0871], ["Ge", 0.2511, 0.7505, 0.0874], ["Si", 0.4986, 0.0048, 0.0859], ["Ge", 0.7499, 0.2513, 0.0882], ["Si", 0.5023, 0.5001, 0.0868], ["Ge", 0.7433, 0.7557, 0.0876], ["Si", 0.1257, 0.3878, 0.0462], ["Ge", 0.3853, 0.14, 0.0411], ["Si", 0.1326, 0.8795, 0.0435], ["Ge", 0.381, 0.6286, 0.0431], ["Si", 0.636, 0.3854, 0.0448], ["Ge", 0.884, 0.1256, 0.0468], ["Si", 0.6169, 0.8764, 0.0435], ["Ge", 0.8836, 0.648, 0.0439], ["Si", 0.0226, 0.2434, 0.0083], ["Ge", 0.2355, 0.0297, 0.9995], ["Si", 0.0239, 0.7522, 0.9989], ["Ge", 0.2252, 0.5337, 0.9989], ["Si", 0.5337, 0.2516, 0.0016], ["Ge", 0.7354, 0.0208, 0.0036], ["Si", 0.5215, 0.7317, 0.0002], ["Ge", 0.7459, 0.534, 0.0003], ["O", 0.2185, 0.0579, 0.6368], ["O", 0.3135, 0.1221, 0.8411], ["O", 0.981, 0.6019, 0.7373], ["O", 0.2383, 0.4895, 0.7373], ["O", 0.0504, 0.0226, 0.7025], ["O", 0.0126, 0.2626, 0.7429], ["Mg", 0.8648, 0.3324, 0.6167], ["Mg", 0.8556, 0.7174, 0.7565], ["Mg", 0.3404, 0.7267, 0.8302], ["Mg", 0.3309, 0.9506, 0.6082], ["O", 0.1117, 0.6997, 0.557], ["O", 0.6669, 0.9077, 0.8253], ["O", 0.5463, 0.5006, 0.8982], ["Mg", 0.7384, 0.5608, 0.6164], ["Mg", 0.2275, 0.0322, 0.7056], ["O", 0.4913, 0.4057, 0.7181], ["Mg", 0.9837, 0.4799, 0.9389], ["O", 0.0477, 0.0052, 0.5714], ["Mg", 0.1328, 0.8788, 0.5401], ["Mg", 0.2369, 0.9706, 0.8232], ["Mg", 0.3297, 0.3211, 0.7304], ["Mg", 0.1979, 0.5985, 0.5151], ["Mg", 0.4028, 0.8505, 0.7468], ["O", 0.1343, 0.3543, 0.8101], ["Mg", 0.1831, 0.4592, 0.6729], ["O", 0.0986, 0.4503, 0.4996], ["O", 0.0854, 0.0406, 0.8036], ["Mg", 0.8739, 0.171, 0.9291], ["O", 0.2737, 0.5475, 0.6319], ["O", 0.3196, 0.4681, 0.8624], ["O", 0.5823, 0.8478, 0.7476], ["O", 0.7259, 0.2146, 0.5907], ["Mg", 0.5671, 0.3646, 0.665], ["Mg", 0.1344, 0.1938, 0.7788], ["O", 0.3799, 0.9497, 0.6945], ["Mg", 0.287, 0.7906, 0.6823], ["Mg", 0.8433, 0.8517, 0.9234], ["O", 0.9585, 0.2971, 0.9666], ["O", 0.4381, 0.6921, 0.6981], ["Mg", 0.1892, 0.3249, 0.5305], ["O", 0.2819, 0.1509, 0.7475], ["O", 0.7198, 0.2344, 0.907], ["Mg", 0.8535, 0.8855, 0.5175], ["O", 0.2718, 0.2657, 0.5836], ["Mg", 0.4006, 0.8481, 0.5121], ["O", 0.4494, 0.6136, 0.7955], ["Mg", 0.449, 0.6231, 0.6412], ["O", 0.4614, 0.7764, 0.958], ["O", 0.0084, 0.9281, 0.4859], ["O", 0.0129, 0.4208, 0.6805], ["O", 0.0851, 0.6207, 0.9862], ["Mg", 0.615, 0.3613, 0.5741], ["Mg", 0.617, 0.8082, 0.6896], ["Mg", 0.486, 0.4711, 0.8366], ["Mg", 0.0535, 0.2329, 0.6835], ["O", 0.6359, 0.1237, 0.4563], ["Mg", 0.3424, 0.102, 0.901], ["O", 0.0369, 0.2453, 0.5418], ["O", 0.4604, 0.762, 0.8736], ["O", 0.2943, 0.2606, 0.912], ["Mg", 0.6895, 0.7, 0.529], ["Mg", 0.0557, 0.9567, 0.6429], ["O", 0.8225, 0.7634, 0.5612], ["O", 0.2935, 0.7342, 0.4861], ["O", 0.024, 0.1092, 0.9053], ["O", 0.3889, 0.8927, 0.8066], ["O", 0.3305, 0.4807, 0.5359], ["O", 0.2532, 0.9848, 0.9461], ["O", 0.07, 0.3855, 0.8977], ["O", 0.4867, 0.0086, 0.9035], ["O", 0.8943, 0.5021, 0.4773], ["Mg", 0.0617, 0.4343, 0.7441], ["Mg", 0.2042, 0.6945, 0.6095], ["O", 0.5602, 0.1365, 0.7594], ["O", 0.9863, 0.8394, 0.9607], ["Mg", 0.5116, 0.0679, 0.7017], ["O", 0.7475, 0.6628, 0.8011], ["O", 0.232, 0.2927, 0.678], ["O", 0.4715, 0.9883, 0.4856], ["O", 0.4981, 0.1989, 0.6574], ["Mg", 0.4219, 0.0862, 0.5395], ["Mg", 0.3881, 0.4148, 0.9195], ["O", 0.8414, 0.4459, 0.8512], ["Mg", 0.7458, 0.2924, 0.8496], ["O", 0.386, 0.3375, 0.7951], ["O", 0.8284, 0.0396, 0.7511], ["Mg", 0.4066, 0.1557, 0.7904], ["Mg", 0.4787, 0.5758, 0.525], ["O", 0.7979, 0.4919, 0.9484], ["Mg", 0.8222, 0.9755, 0.6916], ["O", 0.876, 0.4639, 0.5742], ["Mg", 0.6229, 0.0949, 0.9246], ["O", 0.5197, 0.7433, 0.538], ["Mg", 0.8074, 0.8129, 0.8378], ["O", 0.9707, 0.803, 0.7937], ["O", 0.6472, 0.6013, 0.4458], ["Mg", 0.3629, 0.8553, 0.9153], ["Mg", 0.7529, 0.4862, 0.7994], ["Mg", 0.3277, 0.2005, 0.6396], ["O", 0.1295, 0.1552, 0.9886], ["O", 0.2049, 0.8628, 0.8749], ["O", 0.4963, 0.4626, 0.4731], ["Mg", 0.4233, 0.3391, 0.5045], ["O", 0.624, 0.3768, 0.8185], ["O", 0.5282, 0.2385, 0.537], ["Mg", 0.968, 0.0593, 0.8478], ["Mg", 0.8783, 0.0815, 0.5929], ["Mg", 0.5259, 0.8214, 0.5937], ["O", 0.2889, 0.2471, 0.4871], ["O", 0.3632, 0.7779, 0.6181], ["O", 0.294, 0.9493, 0.5462], ["Mg", 0.8358, 0.5891, 0.8848], ["Mg", 0.2611, 0.4848, 0.8012], ["O", 0.6209, 0.1354, 0.9881], ["O", 0.8271, 0.0526, 0.5317], ["O", 0.7422, 0.733, 0.8954], ["Mg", 0.5721, 0.6756, 0.9093], ["Mg", 0.589, 0.7408, 0.7961], ["Mg", 0.9462, 0.6337, 0.5748], ["Mg", 0.3423, 0.4271, 0.5949], ["O", 0.1209, 0.7836, 0.6541], ["Mg", 0.8605, 0.2122, 0.7651], ["O", 0.8873, 0.6464, 0.6325], ["Mg", 0.0603, 0.7591, 0.8532], ["O", 0.7618, 0.784, 0.4801], ["O", 0.9384, 0.8941, 0.874], ["Mg", 0.6952, 0.1663, 0.5268], ["O", 0.7718, 0.372, 0.7506], ["O", 0.8845, 0.2063, 0.8285], ["O", 0.6275, 0.638, 0.9837], ["O", 0.1788, 0.6424, 0.8228], ["O", 0.5093, 0.3246, 0.9591], ["Mg", 0.1188, 0.1625, 0.5933], ["Mg", 0.0876, 0.9414, 0.9153], ["Mg", 0.9891, 0.351, 0.8449], ["O", 0.6486, 0.988, 0.6727], ["Mg", 0.9346, 0.3796, 0.5248], ["O", 0.6471, 0.5223, 0.5399], ["Mg", 0.6096, 0.0979, 0.6235], ["O", 0.2599, 0.5084, 0.9469], ["Mg", 0.166, 0.534, 0.884], ["Mg", 0.9759, 0.7001, 0.6802], ["O", 0.8236, 0.7936, 0.7022], ["Mg", 0.2764, 0.2973, 0.8488], ["Mg", 0.4167, 0.5595, 0.7363], ["O", 0.2248, 0.8098, 0.7415], ["Mg", 0.5878, 0.3202, 0.7617], ["O", 0.4994, 0.999, 0.589], ["Mg", 0.1259, 0.2432, 0.9264], ["Mg", 0.653, 0.391, 0.9262], ["O", 0.1123, 0.1097, 0.4569], ["Mg", 0.8019, 0.7991, 0.6232], ["O", 0.8767, 0.9522, 0.6337], ["O", 0.9746, 0.1984, 0.629], ["Mg", 0.7215, 0.4725, 0.4864], ["O", 0.768, 0.2982, 0.4889], ["O", 0.1096, 0.631, 0.4555], ["O", 0.7759, 0.0078, 0.9485], ["O", 0.5094, 0.4569, 0.6144], ["Mg", 0.8483, 0.4432, 0.7], ["Mg", 0.667, 0.9915, 0.7708], ["O", 0.6303, 0.721, 0.6306], ["Mg", 0.9996, 0.0921, 0.5184], ["Mg", 0.9948, 0.962, 0.7584], ["Mg", 0.1114, 0.7022, 0.7676], ["Mg", 0.5124, 0.9199, 0.851], ["O", 0.7383, 0.4159, 0.6531], ["O", 0.0075, 0.6241, 0.8952]]}, "structure_after_r2scan": {"lattice_angstrom": [[11.106, 0.0, 0.0], [0.0, 11.106, 0.0], [0.0, 0.0, 31.865]], "sites_fractional": [["Si", 0.0337, 0.9896, 0.4367], ["Ge", 0.2321, 0.2129, 0.4331], ["Si", 0.0269, 0.4913, 0.4528], ["Ge", 0.2252, 0.7184, 0.4331], ["Si", 0.5297, 0.0166, 0.4393], ["Ge", 0.7399, 0.2297, 0.4362], ["Si", 0.5371, 0.5119, 0.4298], ["Ge", 0.747, 0.7271, 0.4275], ["Si", 0.1134, 0.3672, 0.3979], ["Ge", 0.3882, 0.1152, 0.3926], ["Si", 0.1255, 0.8631, 0.3888], ["Ge", 0.3815, 0.6165, 0.3926], ["Si", 0.6306, 0.3668, 0.3883], ["Ge", 0.8858, 0.1088, 0.3965], ["Si", 0.6184, 0.8698, 0.3932], ["Ge", 0.9003, 0.6068, 0.392], ["Si", 0.9992, 0.2459, 0.3507], ["Ge", 0.2507, 0.9975, 0.3484], ["Si", 0.9979, 0.7453, 0.3466], ["Ge", 0.2418, 0.4912, 0.3508], ["Si", 0.5005, 0.2469, 0.3476], ["Ge", 0.7456, 0.9973, 0.35], ["Si", 0.4984, 0.7495, 0.3484], ["Ge", 0.7529, 0.5032, 0.3476], ["Si", 0.1223, 0.125, 0.305], ["Ge", 0.3778, 0.375, 0.305], ["Si", 0.1223, 0.625, 0.305], ["Ge", 0.3778, 0.875, 0.305], ["Si", 0.6223, 0.125, 0.305], ["Ge", 0.8778, 0.375, 0.305], ["Si", 0.6223, 0.625, 0.305], ["Ge", 0.8778, 0.875, 0.305], ["Si", 0.0027, 0.0, 0.2614], ["Ge", 0.2472, 0.25, 0.2614], ["Si", 0.0027, 0.5, 0.2614], ["Ge", 0.2472, 0.75, 0.2614], ["Si", 0.5027, 0.0, 0.2614], ["Ge", 0.7472, 0.25, 0.2614], ["Si", 0.5027, 0.5, 0.2614], ["Ge", 0.7472, 0.75, 0.2614], ["Si", 0.1223, 0.375, 0.2178], ["Ge", 0.3778, 0.125, 0.2178], ["Si", 0.1223, 0.875, 0.2178], ["Ge", 0.3778, 0.625, 0.2178], ["Si", 0.6223, 0.375, 0.2178], ["Ge", 0.8778, 0.125, 0.2178], ["Si", 0.6223, 0.875, 0.2178], ["Ge", 0.8778, 0.625, 0.2178], ["Si", 0.0027, 0.25, 0.1743], ["Ge", 0.2472, 0.0, 0.1743], ["Si", 0.0027, 0.75, 0.1743], ["Ge", 0.2472, 0.5, 0.1743], ["Si", 0.5027, 0.25, 0.1743], ["Ge", 0.7472, 0.0, 0.1743], ["Si", 0.5027, 0.75, 0.1743], ["Ge", 0.7472, 0.5, 0.1743], ["Si", 0.1223, 0.125, 0.1307], ["Ge", 0.3778, 0.375, 0.1307], ["Si", 0.1223, 0.625, 0.1307], ["Ge", 0.3778, 0.875, 0.1307], ["Si", 0.6223, 0.125, 0.1307], ["Ge", 0.8778, 0.375, 0.1307], ["Si", 0.6223, 0.625, 0.1307], ["Ge", 0.8778, 0.875, 0.1307], ["Si", 0.0008, 0.0008, 0.0885], ["Ge", 0.2439, 0.2554, 0.0857], ["Si", 0.9964, 0.5069, 0.0864], ["Ge", 0.2494, 0.7509, 0.0868], ["Si", 0.4966, 0.0041, 0.086], ["Ge", 0.7473, 0.2521, 0.0881], ["Si", 0.5002, 0.4996, 0.0872], ["Ge", 0.7463, 0.7514, 0.0868], ["Si", 0.1159, 0.3855, 0.0428], ["Ge", 0.3767, 0.1347, 0.0405], ["Si", 0.1241, 0.8827, 0.0455], ["Ge", 0.3763, 0.6216, 0.0427], ["Si", 0.6264, 0.3789, 0.0446], ["Ge", 0.8765, 0.1245, 0.0454], ["Si", 0.6127, 0.8697, 0.0441], ["Ge", 0.881, 0.6381, 0.0406], ["Si", 0.0117, 0.2386, 0.0046], ["Ge", 0.226, 0.0242, 0.9989], ["Si", 0.0234, 0.7547, 1.0], ["Ge", 0.2216, 0.53, 0.9965], ["Si", 0.5251, 0.2422, 0.0014], ["Ge", 0.7274, 0.0126, 0.0043], ["Si", 0.5166, 0.7254, 0.0003], ["Ge", 0.7354, 0.5214, 0.9996], ["O", 0.2133, 0.0441, 0.6341], ["O", 0.2836, 0.1061, 0.8395], ["O", 0.9564, 0.5658, 0.7387], ["O", 0.2227, 0.4732, 0.7351], ["O", 0.0445, 0.0171, 0.6982], ["O", 0.9903, 0.2458, 0.7379], ["Mg", 0.8998, 0.3559, 0.6222], ["Mg", 0.8473, 0.6918, 0.7601], ["Mg", 0.3253, 0.7063, 0.831], ["Mg", 0.3178, 0.9365, 0.6035], ["O", 0.1001, 0.6887, 0.5547], ["O", 0.6481, 0.8831, 0.8219], ["O", 0.5311, 0.4856, 0.8967], ["Mg", 0.7089, 0.5556, 0.6177], ["Mg", 0.2194, 0.0188, 0.6999], ["O", 0.4769, 0.3912, 0.7167], ["Mg", 0.9307, 0.4364, 0.9187], ["O", 0.039, 0.9829, 0.57], ["Mg", 0.1307, 0.8641, 0.5354], ["Mg", 0.2131, 0.9504, 0.8229], ["Mg", 0.315, 0.3051, 0.7284], ["Mg", 0.1893, 0.5885, 0.5134], ["Mg", 0.3791, 0.8308, 0.7495], ["O", 0.1183, 0.3333, 0.803], ["Mg", 0.1685, 0.444, 0.671], ["O", 0.0996, 0.438, 0.4955], ["O", 0.0638, 0.0131, 0.7978], ["Mg", 0.8605, 0.1431, 0.9281], ["O", 0.2576, 0.5313, 0.6287], ["O", 0.3041, 0.4474, 0.8604], ["O", 0.5627, 0.8177, 0.7455], ["O", 0.7045, 0.1866, 0.5902], ["Mg", 0.5593, 0.3507, 0.6653], ["Mg", 0.1129, 0.1656, 0.7724], ["O", 0.3707, 0.9229, 0.6945], ["Mg", 0.2626, 0.7687, 0.683], ["Mg", 0.8294, 0.8316, 0.9245], ["O", 0.9477, 0.279, 0.9608], ["O", 0.4133, 0.6721, 0.694], ["Mg", 0.1886, 0.3119, 0.5268], ["O", 0.2685, 0.1327, 0.7437], ["O", 0.7065, 0.2113, 0.9067], ["Mg", 0.8523, 0.8767, 0.518], ["O", 0.2686, 0.2494, 0.58], ["Mg", 0.3935, 0.8416, 0.5093], ["O", 0.4356, 0.5962, 0.7942], ["Mg", 0.4291, 0.607, 0.638], ["O", 0.4542, 0.7695, 0.9583], ["O", 0.0037, 0.9267, 0.4823], ["O", 0.9955, 0.4081, 0.6736], ["O", 0.1206, 0.6538, 0.9864], ["Mg", 0.6136, 0.3384, 0.5777], ["Mg", 0.5399, 0.8077, 0.6846], ["Mg", 0.4712, 0.4517, 0.8361], ["Mg", 0.042, 0.2046, 0.6806], ["O", 0.6327, 0.1151, 0.4536], ["Mg", 0.3263, 0.0857, 0.8988], ["O", 0.0403, 0.2279, 0.5365], ["O", 0.4419, 0.7438, 0.8745], ["O", 0.282, 0.2439, 0.9116], ["Mg", 0.6838, 0.6933, 0.5254], ["Mg", 0.0366, 0.941, 0.6395], ["O", 0.8118, 0.7542, 0.5597], ["O", 0.2673, 0.7428, 0.4862], ["O", 0.0122, 0.0935, 0.9022], ["O", 0.3674, 0.8758, 0.8076], ["O", 0.3263, 0.4708, 0.5344], ["O", 0.2404, 0.9732, 0.9459], ["O", 0.0646, 0.3603, 0.8896], ["O", 0.472, 0.9944, 0.901], ["O", 0.892, 0.4824, 0.473], ["Mg", 0.0516, 0.4097, 0.7445], ["Mg", 0.1915, 0.6808, 0.6067], ["O", 0.538, 0.1158, 0.7593], ["O", 0.9749, 0.8318, 0.9606], ["Mg", 0.4913, 0.0593, 0.7016], ["O", 0.738, 0.6327, 0.8065], ["O", 0.2187, 0.2785, 0.6754], ["O", 0.4674, 0.9797, 0.4828], ["O", 0.4851, 0.1859, 0.6561], ["Mg", 0.4116, 0.081, 0.5377], ["Mg", 0.3738, 0.3979, 0.918], ["O", 0.828, 0.4174, 0.8567], ["Mg", 0.7308, 0.2627, 0.8495], ["O", 0.3744, 0.3198, 0.7923], ["O", 0.8047, 0.0239, 0.7482], ["Mg", 0.3832, 0.1372, 0.7899], ["Mg", 0.4815, 0.5582, 0.5313], ["O", 0.7734, 0.4671, 0.9489], ["Mg", 0.7954, 0.9539, 0.6909], ["O", 0.8987, 0.4546, 0.5716], ["Mg", 0.6065, 0.0756, 0.9255], ["O", 0.512, 0.7306, 0.5335], ["Mg", 0.7956, 0.8079, 0.8379], ["O", 0.9552, 0.7714, 0.7991], ["O", 0.6512, 0.597, 0.4463], ["Mg", 0.3465, 0.839, 0.916], ["Mg", 0.74, 0.4556, 0.7994], ["Mg", 0.3168, 0.1893, 0.637], ["O", 0.12, 0.1488, 0.9869], ["O", 0.1862, 0.8449, 0.8754], ["O", 0.5067, 0.4568, 0.4756], ["Mg", 0.4226, 0.3323, 0.5033], ["O", 0.6101, 0.3531, 0.8198], ["O", 0.5219, 0.2296, 0.5356], ["Mg", 0.9553, 0.0399, 0.8445], ["Mg", 0.8556, 0.0817, 0.5942], ["Mg", 0.5113, 0.8068, 0.5892], ["O", 0.2923, 0.2399, 0.4836], ["O", 0.3499, 0.7629, 0.613], ["O", 0.2858, 0.9455, 0.5422], ["Mg", 0.8107, 0.5871, 0.8711], ["Mg", 0.2486, 0.4655, 0.7996], ["O", 0.6107, 0.1242, 0.9881], ["O", 0.8186, 0.0422, 0.531], ["O", 0.7242, 0.722, 0.8945], ["Mg", 0.5575, 0.6602, 0.9097], ["Mg", 0.5793, 0.7163, 0.7951], ["Mg", 0.9349, 0.627, 0.5759], ["Mg", 0.3317, 0.4116, 0.593], ["O", 0.1061, 0.7674, 0.6511], ["Mg", 0.8395, 0.1918, 0.7613], ["O", 0.8608, 0.6416, 0.6335], ["Mg", 0.0439, 0.7392, 0.8542], ["O", 0.7619, 0.7815, 0.4785], ["O", 0.921, 0.8821, 0.8749], ["Mg", 0.6847, 0.1515, 0.5264], ["O", 0.75, 0.3515, 0.7493], ["O", 0.8694, 0.1857, 0.8245], ["O", 0.6214, 0.6314, 0.9832], ["O", 0.166, 0.6213, 0.8237], ["O", 0.4975, 0.3104, 0.9581], ["Mg", 0.1126, 0.1445, 0.5894], ["Mg", 0.0722, 0.9277, 0.9149], ["Mg", 0.976, 0.3257, 0.8389], ["O", 0.623, 0.9679, 0.6726], ["Mg", 0.9413, 0.3665, 0.5224], ["O", 0.653, 0.5147, 0.5439], ["Mg", 0.5936, 0.0784, 0.6229], ["O", 0.2497, 0.498, 0.9443], ["Mg", 0.1513, 0.5176, 0.884], ["Mg", 0.9641, 0.6879, 0.6796], ["O", 0.8703, 0.8018, 0.7133], ["Mg", 0.249, 0.2804, 0.8487], ["Mg", 0.4009, 0.5441, 0.7345], ["O", 0.2061, 0.7794, 0.7414], ["Mg", 0.5612, 0.3014, 0.7631], ["O", 0.4883, 0.9832, 0.5859], ["Mg", 0.1124, 0.227, 0.9246], ["Mg", 0.6379, 0.3733, 0.9238], ["O", 0.1241, 0.0989, 0.4504], ["Mg", 0.7791, 0.7926, 0.6191], ["O", 0.8538, 0.9436, 0.6328], ["O", 0.9705, 0.1908, 0.6239], ["Mg", 0.7219, 0.46, 0.4897], ["O", 0.7627, 0.285, 0.489], ["O", 0.1058, 0.6194, 0.4519], ["O", 0.7618, 0.9899, 0.949], ["O", 0.4999, 0.4459, 0.6127], ["Mg", 0.8366, 0.4286, 0.7019], ["Mg", 0.6452, 0.9684, 0.7678], ["O", 0.6074, 0.7121, 0.629], ["Mg", 0.9873, 0.0762, 0.5192], ["Mg", 0.9717, 0.9306, 0.75], ["Mg", 0.0931, 0.6765, 0.7696], ["Mg", 0.4967, 0.8981, 0.8503], ["O", 0.7304, 0.4058, 0.6509], ["O", 0.9817, 0.6005, 0.8912]]}, "definitions": "The barrier for holes is the channel's valence edge less the insulator's, and that for electrons is the insulator's conduction edge less the channel's. By our own rule, the glass's valence edge passes over one filled level for every 20 anions, which in oxides usually puts it 0.2 to 0.7 eV under the highest, and with nitrogen can put it further. Its conduction edge passes over up to as many empty levels that are spread over fewer than ten atoms.", "run_times": ["r²SCAN and HSE06 on the channel's crystal in our DFT code (8 atoms): 40 s on 16 vCPUs (AMD EPYC).", "melt, quench and vibrations of the glass with PET-MAD, 6 runs (132 atoms): 2,167 to 2,276 s each on 4 vCPUs (AMD EPYC).", "r²SCAN relaxation of the glass in our DFT code, 6 runs (132 atoms): 111 to 925 s each on 16 vCPUs (AMD EPYC, Intel Xeon).", "levels of the glass in our DFT code, once with HSE06 and twice with dielectric-dependent PBE0, 6 runs (132 atoms): 323 to 548 s each on 16 vCPUs (AMD EPYC).", "melt and quench of the insulator on the channel with PET-MAD, 10 runs (256 atoms): 712 to 1,393 s each on 16 vCPUs (AMD EPYC, Intel Xeon).", "r²SCAN relaxation of the stack in our DFT code, 10 runs (256 atoms): 163 to 474 s each on 16 vCPUs (AMD EPYC, Intel Xeon)."]}